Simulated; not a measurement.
{"material": "GaS on WSe₂", "family": "stacked monolayers of unlike semiconductors", "design": {"first": "WSe2", "second": "GaS"}, "what": "The band offsets of one monolayer on another. The barrier for an electron is the second sheet's conduction edge less the first's, and for a hole the first's valence edge less the second's. Where a sheet's two faces are of different elements, the one named last faces the other sheet. A polar sheet's free structure may be given either way up. No sheet's stability was tested. Structures are Cartesian, in Å.", "method": "Each free sheet is relaxed in r²SCAN+rVV10 within its structure type, after a rough relaxation in PBEsol. Its band edges against the vacuum are HSE06's, with r²SCAN's shift by spin–orbit coupling. A slightly strained common cell, relaxed in r²SCAN+rVV10, adds the dipole that joining makes. It stands for a twisted or incommensurate stack, on which the spacing and binding depend. The sheets' mixing of states and screening of each other are left out, as are excitons, and an alloy is one ordered cell. All is in VASP, without spin polarisation.", "check_against_measurements": {"summary": "No barrier for electrons was scored against a measurement in this family. Five between dichalcogenides of Mo, W or Pt were missed by 0.07 eV on average (Baranowski 2017, Li 2021, Catanzaro 2023, Zhao 2024, Zhang 2025). The one that was found for another sheet, from MoS₂ into BN, is converted from two measurements for holes that disagree (Xing 2020, Huberich 2026), and the calculation is 1.3 eV under their mean. The barrier for holes failed its check, mostly through doubtful measurements that it missed by up to 2.8 eV, as from WSe₂ into SnS₂ (Zribi 2019). It was 0.4 to 0.5 eV too small into BN from three dichalcogenides (Ulstrup 2019, Sushko 2020, Magorrian 2022), and 0.4 too large from MoSe₂ into PbI₂ (Xiao 2020). From WS₂ into GaS it is 0.97 eV, against 0.58 for stoichiometric GaS and 0.92 for a sulphur-poor film (Lu 2021). The least change below is a guess from those misses. No binding energy was checked.", "properties": {"barrier for electrons": {"bar": "unchecked", "least_change_taken_as_resolved": "0.6 eV"}}, "failed": {"barrier for holes": "an error in a change of 1.12 eV, against a bar of 0.35 and 1.07 for predicting no change, mostly through three doubtful measurements among nine"}}, "caution": "Some of these results are doubtful; see the notes after them.", "first": {"name": "WSe2", "formula": "WSe2", "structure_type": "trigonal prisms, like MoS₂", "edges_against_the_facing_vacuum_eV": {"r2SCAN": {"valence": -5.308, "conduction": -3.622}, "HSE06": {"valence": -5.493, "conduction": -3.472}, "HSE06_with_spin_orbit_shift": {"valence": -5.248, "conduction": -3.527}}, "edges_in_this_cell's_zone": ["K", "K"], "gap_eV": 1.72, "least_direct_gap_eV": 1.72, "vacuum_rise_from_far_to_facing_side_eV": -0.0, "before_relaxing": {"symbols": ["Se", "W", "Se"], "cell": [[3.3667, 0.0, 0.0], [-1.68335, 2.915648, 0.0], [0.0, 0.0, 17.362545]], "positions": [[-0.0, 1.943765, 7.0], [0.0, 0.0, 8.681272], [-0.0, 1.943765, 10.362545]]}, "relaxed": {"symbols": ["Se", "W", "Se"], "cell": [[3.304491, 0.0, 0.0], [-1.652245, 2.861773, 0.0], [0.0, 0.0, 17.333978]], "positions": [[-0.0, 1.907849, 7.0], [-0.0, 0.0, 8.666989], [-0.0, 1.907849, 10.333978]]}}, "second": {"name": "GaS", "formula": "GaS", "structure_type": "like GaSe, with pairs of bonded cations", "edges_against_the_facing_vacuum_eV": {"r2SCAN": {"valence": -6.477, "conduction": -3.628}, "HSE06": {"valence": -6.811, "conduction": -3.51}, "HSE06_with_spin_orbit_shift": {"valence": -6.807, "conduction": -3.509}}, "edges_in_this_cell's_zone": ["0.34 Å⁻¹ from Γ", "M"], "gap_eV": 3.297, "least_direct_gap_eV": 3.82, "vacuum_rise_from_far_to_facing_side_eV": 0.0, "before_relaxing": {"symbols": ["S", "Ga", "Ga", "S"], "cell": [[3.4958, 0.0, 0.0], [-1.7479, 3.027452, 0.0], [0.0, 0.0, 18.517846]], "positions": [[0.0, 2.018301, 7.0], [0.0, 0.0, 8.038923], [0.0, 0.0, 10.478923], [0.0, 2.018301, 11.517846]]}, "relaxed": {"symbols": ["S", "Ga", "Ga", "S"], "cell": [[3.574396, 0.0, 0.0], [-1.787198, 3.095518, 0.0], [0.0, 0.0, 18.595889]], "positions": [[-0.0, 2.063679, 7.0], [-0.0, 0.0, 8.078039], [-0.0, 0.0, 10.51785], [-0.0, 2.063679, 11.595889]]}}, "alignment": "type II, with electrons in GaS and holes in WSe₂, 1.72 eV apart", "barriers_from_first_into_second_eV": {"electron": -0.002, "hole": 1.579}, "stack": {"principal_strains": [[-0.0124, -0.0124], [0.0129, 0.0129]], "spacing_A": 3.516, "rigid_binding_meV_per_A2": 14.91, "rise_of_second_sheet_by_the_dipole_eV": -0.02, "before_relaxing": {"symbols": ["Se", "W", "Se", "Se", "W", "Se", "Se", "W", "Se", "Se", "W", "Se", "Se", "W", "Se", "Se", "W", "Se", "Se", "W", "Se", "Se", "W", "Se", "Se", "W", "Se", "Se", "W", "Se", "Se", "W", "Se", "Se", "W", "Se", "Se", "W", "Se", "Se", "W", "Se", "Se", "W", "Se", "Se", "W", "Se", "S", "Ga", "Ga", "S", "S", "Ga", "Ga", "S", "S", "Ga", "Ga", "S", "S", "Ga", "Ga", "S", "S", "Ga", "Ga", "S", "S", "Ga", "Ga", "S", "S", "Ga", "Ga", "S", "S", "Ga", "Ga", "S", "S", "Ga", "Ga", "S", "S", "Ga", "Ga", "S", "S", "Ga", "Ga", "S", "S", "Ga", "Ga", "S", "S", "Ga", "Ga", "S"], "cell": [[13.053861, 0.0, 0.0], [-6.526929, 11.304975, 0.0], [0.0, 0.0, 25.268867]], "positions": [[-0.0, 1.884163, 7.0], [0.0, 0.0, 8.666989], [-0.0, 1.884163, 10.333978], [-1.631732, 4.710407, 7.0], [-1.631732, 2.826244, 8.666989], [-1.631732, 4.710407, 10.333978], [-3.263465, 7.53665, 7.0], [-3.263465, 5.652487, 8.666989], [-3.263465, 7.53665, 10.333978], [-4.895197, 10.362894, 7.0], [-4.895197, 8.478731, 8.666989], [-4.895197, 10.362894, 10.333978], [3.263465, 1.884163, 7.0], [3.263465, 0.0, 8.666989], [3.263465, 1.884163, 10.333978], [1.631733, 4.710407, 7.0], [1.631733, 2.826244, 8.666989], [1.631733, 4.710407, 10.333978], [1e-06, 7.53665, 7.0], [1e-06, 5.652487, 8.666989], [1e-06, 7.53665, 10.333978], [-1.631732, 10.362894, 7.0], [-1.631732, 8.478731, 8.666989], [-1.631732, 10.362894, 10.333978], [6.52693, 1.884163, 7.0], [6.526931, 0.0, 8.666989], [6.52693, 1.884163, 10.333978], [4.895198, 4.710407, 7.0], [4.895198, 2.826244, 8.666989], [4.895198, 4.710407, 10.333978], [3.263466, 7.53665, 7.0], [3.263466, 5.652487, 8.666989], [3.263466, 7.53665, 10.333978], [1.631734, 10.362894, 7.0], [1.631734, 8.478731, 8.666989], [1.631734, 10.362894, 10.333978], [9.790396, 1.884163, 7.0], [9.790396, 0.0, 8.666989], [9.790396, 1.884163, 10.333978], [8.158663, 4.710407, 7.0], [8.158664, 2.826244, 8.666989], [8.158663, 4.710407, 10.333978], [6.526931, 7.53665, 7.0], [6.526931, 5.652487, 8.666989], [6.526931, 7.53665, 10.333978], [4.895199, 10.362894, 7.0], [4.895199, 8.478731, 8.666989], [4.895199, 10.362894, 10.333978], [9.347288, 1.329484, 18.268867], [10.853503, 2.77884, 17.190828], [10.853503, 2.77884, 14.751017], [9.347288, 1.329484, 13.672978], [6.836931, 3.938325, 18.268867], [8.343146, 5.387681, 17.190828], [8.343146, 5.387681, 14.751017], [6.836931, 3.938325, 13.672978], [5.832787, 0.459871, 18.268867], [7.339002, 1.909227, 17.190828], [7.339002, 1.909227, 14.751017], [5.832787, 0.459871, 13.672978], [4.326573, 6.547165, 18.268867], [5.832788, 7.996521, 17.190828], [5.832788, 7.996521, 14.751017], [4.326573, 6.547165, 13.672978], [3.32243, 3.068711, 18.268867], [4.828645, 4.518067, 17.190828], [4.828645, 4.518067, 14.751017], [3.32243, 3.068711, 13.672978], [-4.208643, 10.895232, 18.268867], [3.824501, 1.039613, 17.190828], [3.824501, 1.039613, 14.751017], [-4.208643, 10.895232, 13.672978], [1.816216, 9.156005, 18.268867], [3.322431, 10.605361, 17.190828], [3.322431, 10.605361, 14.751017], [1.816216, 9.156005, 13.672978], [0.812072, 5.677552, 18.268867], [2.318287, 7.126908, 17.190828], [2.318287, 7.126908, 14.751017], [0.812072, 5.677552, 13.672978], [-0.192072, 2.199098, 18.268867], [1.314144, 3.648454, 17.190828], [1.314144, 3.648454, 14.751017], [-0.192072, 2.199098, 13.672978], [5.330717, 10.025619, 18.268867], [0.31, 0.17, 17.190828], [0.31, 0.17, 14.751017], [5.330717, 10.025619, 13.672978], [-1.698285, 8.286392, 18.268867], [-0.19207, 9.735748, 17.190828], [-0.19207, 9.735748, 14.751017], [-1.698285, 8.286392, 13.672978], [10.351432, 4.807938, 18.268867], [-1.196214, 6.257294, 17.190828], [-1.196214, 6.257294, 14.751017], [10.351432, 4.807938, 13.672978], [7.841074, 7.416779, 18.268867], [-3.706571, 8.866135, 17.190828], [-3.706571, 8.866135, 14.751017], [7.841074, 7.416779, 13.672978]]}, "relaxed": {"symbols": ["Se", "W", "Se", "Se", "W", "Se", "Se", "W", "Se", "Se", "W", "Se", "Se", "W", "Se", "Se", "W", "Se", "Se", "W", "Se", "Se", "W", "Se", "Se", "W", "Se", "Se", "W", "Se", "Se", "W", "Se", "Se", "W", "Se", "Se", "W", "Se", "Se", "W", "Se", "Se", "W", "Se", "Se", "W", "Se", "S", "Ga", "Ga", "S", "S", "Ga", "Ga", "S", "S", "Ga", "Ga", "S", "S", "Ga", "Ga", "S", "S", "Ga", "Ga", "S", "S", "Ga", "Ga", "S", "S", "Ga", "Ga", "S", "S", "Ga", "Ga", "S", "S", "Ga", "Ga", "S", "S", "Ga", "Ga", "S", "S", "Ga", "Ga", "S", "S", "Ga", "Ga", "S", "S", "Ga", "Ga", "S"], "cell": [[13.053861, 0.0, 0.0], [-6.526929, 11.304975, 0.0], [0.0, 0.0, 25.44225]], "positions": [[0.0024, 1.884057, 7.0], [-0.001302, -0.002697, 8.678949], [0.002287, 1.879651, 10.357844], [-1.629993, 4.714625, 7.005973], [-1.628139, 2.828349, 8.682126], [-1.622347, 4.70781, 10.371237], [-3.262202, 7.53533, 7.009855], [9.793716, 5.652931, 8.692878], [-3.26449, 7.536595, 10.378542], [-4.894364, 10.358925, 7.003951], [8.157178, 8.475252, 8.690001], [-4.901861, 10.358025, 10.36646], [3.2665, 1.882169, 7.008231], [3.262508, -0.004177, 8.68937], [3.261869, 1.876578, 10.372468], [1.634949, 4.712199, 7.007862], [1.634976, 2.824048, 8.685496], [1.633906, 4.70408, 10.373518], [-6.1e-05, 7.537759, 7.011614], [0.003553, 5.652971, 8.691136], [0.001616, 7.536909, 10.379918], [-1.630946, 10.361192, 7.009856], [-1.631984, 8.477959, 8.69498], [-1.636045, 10.360437, 10.378973], [6.525931, 1.884411, 7.009414], [6.523896, 0.002022, 8.693485], [6.52911, 1.888061, 10.377446], [4.895075, 4.710306, 7.010856], [4.895801, 2.825605, 8.693607], [4.896259, 4.708382, 10.379788], [3.260831, 7.535434, 7.008962], [3.264878, 5.652923, 8.69441], [3.260354, 7.542058, 10.376245], [1.626863, 10.363722, 7.007836], [1.630445, 8.480981, 8.692527], [1.632145, 10.370148, 10.372799], [9.788906, 1.887268, 7.004032], [9.788139, 0.003744, 8.683411], [9.79641, 1.889845, 10.363241], [8.159387, 4.713078, 7.009809], [8.15853, 2.82891, 8.689758], [8.161427, 4.711764, 10.376727], [6.525524, 7.534402, 7.009404], [6.526365, 5.6517, 8.694159], [6.520546, 7.538413, 10.37441], [4.892354, 10.361454, 7.001212], [4.89158, 8.479171, 8.687858], [4.889484, 10.368097, 10.360725], [9.348801, 1.328093, 18.439759], [10.852712, 2.778648, 17.382655], [10.849982, 2.7788, 14.944717], [9.344803, 1.323224, 13.895133], [6.836446, 3.938609, 18.44225], [8.34264, 5.38686, 17.383562], [8.340728, 5.386005, 14.941792], [6.833485, 3.936008, 13.884464], [5.832273, 0.458314, 18.439909], [7.340771, 1.908788, 17.384588], [7.334556, 1.907415, 14.944706], [5.83355, 0.457609, 13.883544], [4.32471, 6.548106, 18.442056], [5.832761, 7.995565, 17.385249], [5.835497, 7.991998, 14.944483], [4.328953, 6.545604, 13.88445], [3.325506, 3.071142, 18.441379], [4.829861, 4.520718, 17.383375], [4.829107, 4.520615, 14.943229], [3.324233, 3.07476, 13.887305], [-4.208082, 10.898733, 18.439426], [3.826809, 1.04423, 17.383461], [3.828452, 1.043895, 14.944911], [-4.202126, 10.90345, 13.893973], [1.819015, 9.153532, 18.440316], [3.323461, 10.602307, 17.383114], [3.321978, 10.601208, 14.944272], [1.818495, 9.148349, 13.885594], [0.809651, 5.678182, 18.439727], [2.3169, 7.123544, 17.382654], [2.317149, 7.124393, 14.941377], [0.805326, 5.680561, 13.883438], [-0.192293, 2.198518, 18.438297], [1.31614, 3.649464, 17.382934], [1.315664, 3.654771, 14.942432], [-0.195036, 2.202333, 13.901584], [5.330159, 10.026432, 18.440624], [0.309745, 0.171045, 17.383349], [0.314137, 0.171312, 14.946131], [5.33591, 10.023132, 13.898797], [-1.697872, 8.286588, 18.441506], [-0.191485, 9.734424, 17.384807], [-0.191711, 9.735288, 14.943572], [-1.697553, 8.28897, 13.880671], [-2.703206, 4.806883, 18.441868], [-1.199275, 6.256924, 17.382019], [-1.200298, 6.258935, 14.939917], [-2.70988, 4.80653, 13.888429], [7.840862, 7.416751, 18.441166], [-3.708598, 8.867493, 17.384251], [-3.705237, 8.86416, 14.942009], [7.844458, 7.416708, 13.882779]]}}, "notes_on_the_results": {"warnings": ["One barrier is too near zero for this method to settle the type of alignment."]}, "run_times": ["r²SCAN+rVV10 relaxation of a free sheet in VASP, on 10×10 k-points (3 atoms): 314 s on 16 vCPUs (Intel Xeon).", "r²SCAN and HSE06 bands of a free sheet in VASP, on 18×18 k-points, 2 runs (3 to 4 atoms): 209 to 616 s each on 16 vCPUs (AMD EPYC, Intel Xeon).", "r²SCAN bands of a free sheet with spin–orbit coupling in VASP, on 36×36 k-points, 2 runs (3 to 4 atoms): 575 to 1,015 s each on 16 vCPUs (AMD EPYC).", "r²SCAN+rVV10 relaxation of a free sheet in VASP, on 9×9 k-points (4 atoms): 364 s on 16 vCPUs (AMD EPYC).", "r²SCAN+rVV10 search for the stack's spacing in VASP, on 2×2 k-points (100 atoms): 2,243 s on 60 vCPUs (Intel Xeon).", "r²SCAN+rVV10 relaxation of the stack in VASP, on 2×2 k-points (100 atoms): 2,308 s on 60 vCPUs (Intel Xeon).", "r²SCAN+rVV10 energy and dipole of the stack in VASP, on 2×2 k-points (100 atoms): 1,504 s on 60 vCPUs (Intel Xeon).", "r²SCAN+rVV10 energy and dipole of the stack's lower sheet in VASP, on 2×2 k-points (48 atoms): 593 s on 60 vCPUs (AMD EPYC).", "r²SCAN+rVV10 energy and dipole of the stack's upper sheet in VASP, on 2×2 k-points (52 atoms): 566 s on 60 vCPUs (AMD EPYC)."]}